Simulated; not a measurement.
{"formula": "YHfF7", "space_group": "P2_1", "property": "Seebeck coefficient against doping and temperature", "of": {"carriers": "holes"}, "method": {"name": "Boltzmann equation at a constant relaxation time, on r²SCAN's bands with spin–orbit coupling", "program": "The DFT code and BoltzTraP2 26.3.1", "known_error": "In our only tests with gaps over 1 eV in r²SCAN, on three oxides and TiCoSb, whose gaps reach 2.2 eV, it fell short of all 14 measured coefficients, typically by a third."}, "notes": ["BoltzTraP2 interpolated the bands from 64 k-points that symmetry leaves distinct, and misses further points near the edges by about 1 meV.", "Each mass is that of one parabolic band with as many holes and the same conductivity or Seebeck coefficient.", "While one sign of carrier conducts, the coefficient depends on how the relaxation time changes with energy, and not on its length. The second set of values has scattering in proportion to the density of states, which in doped crystals missed measurements by more, nearly always falling short, and sometimes had the wrong sign.", "Doping only moves the Fermi level in the static crystal's bands, which is crude at 10²¹ per cm³. Phonon drag and polarons are left out, and whether the crystal can be so doped or so heated isn't calculated.", "The remaining notes are on the crystal's structure and ground state.", "The gap of a halide in r²SCAN is typically 25 to 35% too narrow, by our tests."], "caution": "Some of these results are doubtful; see the notes after them.", "values": {"net_doping_per_cm3": [1e+18, 1e+19, 1e+20, 1e+21], "seebeck_coefficient_microvolt_per_K": {"300 K": [762, 563, 364, 160], "600 K": [803, 604, 406, 205], "900 K": [846, 648, 450, 253]}, "seebeck_coefficient_with_scattering_by_density_of_states_microvolt_per_K": {"300 K": [762, 564, 365, 161], "600 K": [817, 618, 420, 223], "900 K": [891, 693, 495, 303]}, "seebeck_coefficient_by_axis_microvolt_per_K": {"best conducting": {"300 K": [761, 563, 364, 158], "600 K": [798, 599, 400, 199], "900 K": [841, 643, 444, 247]}, "second": {"300 K": [772, 574, 378, 204], "600 K": [855, 658, 459, 262], "900 K": [879, 681, 483, 283]}, "third": {"300 K": [738, 540, 342, 155], "600 K": [852, 657, 460, 271], "900 K": [948, 753, 556, 364]}}, "conductivity_over_relaxation_time_1e18_per_ohm_m_s": {"300 K": [0.0014, 0.014, 0.14, 1.2], "600 K": [0.00081, 0.0081, 0.08, 0.73], "900 K": [0.00059, 0.0059, 0.058, 0.55]}, "conductivity_over_relaxation_time_by_axis_1e18_per_ohm_m_s": {"best conducting": {"300 K": [0.0039, 0.039, 0.39, 3.5], "600 K": [0.0022, 0.022, 0.22, 2.0], "900 K": [0.0016, 0.016, 0.15, 1.4]}, "second": {"300 K": [0.00023, 0.0023, 0.022, 0.19], "600 K": [0.00019, 0.0019, 0.019, 0.18], "900 K": [0.00017, 0.0017, 0.017, 0.16]}, "third": {"300 K": [4.5e-05, 0.00045, 0.0044, 0.033], "600 K": [3e-05, 0.0003, 0.003, 0.028], "900 K": [3.1e-05, 0.00031, 0.0031, 0.031]}}, "fermi_level_below_the_valence_band_top_eV": {"300 K": [-0.19, -0.13, -0.07, -0.01], "600 K": [-0.42, -0.3, -0.18, -0.06], "900 K": [-0.66, -0.48, -0.31, -0.12]}, "conductivity_mass_in_electron_masses": {"300 K": [20, 20, 20, 23], "600 K": [35, 35, 35, 39], "900 K": [48, 48, 48, 52]}, "seebeck_mass_in_electron_masses": {"300 K": [8.0, 8.0, 7.9, 6.7], "600 K": [5.5, 5.5, 5.4, 5.0], "900 K": [5.1, 5.1, 5.1, 5.0]}, "highest_power_factor_over_relaxation_time_1e10_W_per_m_K2_s": {"300 K": 3.3, "600 K": 3.1, "900 K": 3.5}, "doping_at_that_power_factor_per_cm3": {"300 K": 7e+20, "600 K": 1e+21, "900 K": 1e+21}, "seebeck_coefficient_at_that_power_factor_microvolt_per_K": {"300 K": 199, "600 K": 205, "900 K": 253}, "gap_of_these_bands_eV": 7.55}, "structure": {"cell": {"a": 6.021, "b": 5.748, "c": 8.196, "beta": 103.04}, "sites": [["Y", "2a", 0.153, 0, 0.1872], ["Hf", "2a", 0.3154, 0.9922, 0.7256], ["F", "2a", 0.04, 0.2955, 0.0186], ["F", "2a", 0.0686, 0.2299, 0.7086], ["F", "2a", 0.0999, 0.7222, 0.7089], ["F", "2a", 0.2662, -0.0019, 0.4767], ["F", "2a", 0.3629, 0.9898, 0.9748], ["F", "2a", 0.4395, 0.2535, 0.2655], ["F", "2a", 0.4337, 0.729, 0.2546]], "relaxed_in": "r²SCAN", "starting_structure": "a calculated one from the Materials Project"}, "ground_state": {"method": "r²SCAN", "program": "dft", "energy_above_hull_meV_per_atom": 14, "magnetic_order": "none"}, "notes_on_the_results": {"notes": ["The holes are so heavy that they may hop rather than move in bands, which the calculation assumes.", "The bands have a gap of 7.55 eV, against a gap of 7.60 eV without spin–orbit coupling.", "Within 0.3 eV of their top, the valence bands have maxima at the zone-boundary point k = (0.5, 0, −0.5) (one valley), at the zone-boundary point k = (0, 0.5, 0.5) (one valley, 0.10 eV lower) and at Γ (one valley, 0.21 eV lower). Here k is in the reciprocal axes of the conventional cell. Valleys with a barrier of under 15 meV between them count as one.", "The values without an axis are for grains of all orientations side by side. In so low a symmetry the axes are the conductivity's principal ones, which are found anew at each doping and temperature. It can conduct under 5% as well along the third as it does at best, so the coefficient there is of little use.", "The highest power factor is sought among the dopings of 10¹⁷ to 10²¹ per cm³ that give the coefficient the carriers' own sign, and leave the Fermi level within 0.5 eV of the gap. At 600 and 900 K it is still rising at one of those limits."]}, "run_times": {"this_property": ["r²SCAN+SOC single point with band energies, 2 runs (18 atoms, 36 k-points): 68 s (bands at 55 k-points) and 73 s (bands at 49 k-points) on 16 vCPUs (Intel Xeon).", "BoltzTraP2, band interpolation and Boltzmann transport (18 atoms, 46 bands, 64 irreducible k-points): 10 s on 4 vCPUs (Intel Xeon).", "BoltzTraP2, band interpolation and search for valleys (18 atoms, 46 bands, 64 irreducible k-points): 3 s on 4 vCPUs (Intel Xeon).", "Together these used 38 vCPU-minutes."]}}